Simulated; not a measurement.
{"formula": "LaGd3O4Br4", "space_group": "Amm2", "property": "orbital make-up of the electronic states", "method": {"name": "r²SCAN+rVV10, with Löwdin's projections of the states", "program": "our DFT code", "known_error": "In our tests on 61 crystals, our DFT code and VASP agreed within 0.05 eV on a centre and 1 point on a share nine times in ten, but another choice of orbitals often changes a share by 10 to 60% of itself, and typically moves a centre by 0.1 eV, or by 0.3 for an early metal's d and 0.7 for a metal's p."}, "notes": ["Our DFT code projects the states on free atoms' orbitals, made orthogonal by Löwdin's method, and our own script averages over energy, so counts and shares are approximate.", "A shell's centre is the mean energy of the middle 80% of its filled states, over all its element's atoms, and its marks are the means around their 10% and 90% points. Its count includes its share of the bonds, so a formally empty shell has one too.", "What a shell has below the lowest energy that is counted, as in the 2s bands of N, O and F, is left out, so its count can be short.", "r²SCAN puts Gd's filled 4f states about 3 eV too high, and its empty ones too low.", "Energies are from the valence-band top, and states are counted down to −12 eV. A shell may have gaps between its marks, so its centre is a mean and needn't be a level. Weight in a distant band can pull a mark far out, and the centre too.", "The shares of the highest filled and the lowest empty state are means over any states that are degenerate with them. Those within 0.3 eV can differ, since a flatter band nearby can outweigh that state.", "The rest of the states lies in shells that aren't named, such as most elements' outer s, or in no orbital, as between the atoms. Most metals' empty p shells aren't projected on, so their neighbours' counts and shares take in part of that weight.", "The d shells of La and Gd are wide enough to take in part of the neighbours' states, so their weight in the filled states can be too high.", "The f shell of La is empty in the free atom, so its count is mixed in from other states, and its weight in the filled states depends much on the projection.", "r²SCAN puts the empty f levels of La too low, so their share of the lowest empty states can be too high.", "These states are calculated without spin–orbit coupling, which would split Br 4p and Gd 4f.", "The remaining notes are on the crystal's structure and ground state.", "The gap in r²SCAN+rVV10 is typically 20 to 30% too narrow, by our tests.", "r²SCAN+rVV10 can choose the wrong magnetic order, or give one to a crystal that really has none."], "caution": "The crystal's structure or ground state is in some doubt; see the notes after the results.", "values": {"filled_shells": {"La 5d": {"electrons_per_atom": 1.2, "centre_eV": -2.33, "lower_mark_eV": -3.3, "upper_mark_eV": -1.0}, "La 4f": {"electrons_per_atom": 0.2, "centre_eV": -1.37, "lower_mark_eV": -2.8, "upper_mark_eV": -0.5}, "Gd 5d": {"electrons_per_atom": 1.2, "centre_eV": -2.32, "lower_mark_eV": -3.3, "upper_mark_eV": -1.0}, "Gd 4f": {"electrons_per_atom": 7.1, "centre_eV": -2.68, "lower_mark_eV": -3.0, "upper_mark_eV": -2.0}, "O 2p": {"electrons_per_atom": 4.8, "centre_eV": -1.84, "lower_mark_eV": -3.2, "upper_mark_eV": -0.5}, "Br 4p": {"electrons_per_atom": 5.4, "centre_eV": -1.49, "lower_mark_eV": -2.9, "upper_mark_eV": -0.4}}, "shares_within_0.3_eV_of_the_valence_band_top_percent": {"Br 4p": 62, "O 2p": 32, "Gd 4f": 2, "Gd 5d": 1, "the rest": 2}, "shares_within_0.3_eV_of_the_conduction_band_bottom_percent": {"Gd 4f": 95, "Gd 5d": 2, "La 4f": 1, "La 5d": 1, "the rest": 1}, "shares_of_the_highest_filled_state_percent": {"Br 4p": 75, "O 2p": 21, "Gd 4f": 1, "Gd 5d": 1, "the rest": 3}, "shares_of_the_lowest_empty_state_percent": {"Gd 4f": 69, "Gd 5d": 13, "La 5d": 6, "La 4f": 6, "the rest": 6}}, "structure": {"cell": {"a": 3.943, "b": 7.895, "c": 15.816}, "sites": [["La", "2a", 0, 0, 0], ["Gd", "2a", 0, 0, 0.4882], ["Gd", "4e", 0.5, 0.2488, 0.846], ["O", "2b", 0.5, 0, 0.416], ["O", "2b", 0.5, 0, 0.919], ["O", "4d", 0, 0.2468, 0.4174], ["Br", "2a", 0, 0, 0.2432], ["Br", "2a", 0, 0, 0.7488], ["Br", "4e", 0.5, 0.2356, 0.5927]], "relaxed_in": "r²SCAN+rVV10", "starting_structure": "a calculated one from the Materials Project"}, "ground_state": {"method": "r²SCAN+rVV10", "program": "our DFT code", "energy_above_hull_meV_per_atom": 8, "magnetic_order": "antiferromagnetic", "kind_of_order_is_decided_in_this_method": false}, "notes_on_the_results": {"notes": ["The remaining notes are on the crystal's structure and ground state.", "The magnetic order is undecided, since the lowest states are too close to rank with confidence.", "The gap depends on the order: in r²SCAN+rVV10 and on the same k-points, another state, with a net moment of 7.0 μB per formula unit, has a gap that is 0.07 eV narrower."]}, "run_times": {"this_property": ["Our DFT code, r²SCAN+rVV10 single point with density of states (24 atoms, 63 k-points, 392-point k-mesh for the density of states, spin-polarised): 3.7 min on 16 vCPUs (AMD EPYC)."]}}